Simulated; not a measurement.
{"formula": "TiTaCrCo", "space_group": "F-43m", "property": "optical response and colour of a metal", "method": {"name": "r²SCAN", "program": "dft", "known_error": "In our tests on 21 metals, its reflectance near 633 nm missed the measured one by 4 percentage points in the median, but by 19 to 28 in copper, TiN and AuAl₂, and in an earlier test by 38 in VN."}, "notes": ["The spectrum is that of independent particles, without local fields or spin–orbit coupling. The free electrons' damping isn't calculated, but taken as 0.1 eV. The transitions between bands are smeared by 0.1 eV, and their lifetimes, which would smooth peaks and dips, are left out.", "A reflectance is a flat surface's at normal incidence, and the colour is that of its mirror reflection in daylight. They and ε are means over polarisations. The film is free-standing and has that mean ε, and the sunlight is AM1.5G. The sphere is far smaller than the wavelength, and a value for a range is a mean over photon energy. The dip is the lowest clear local minimum from 390 to 750 nm, and its place is only rough.", "These are the figures of the magnetic order that is given, and can change much with that order. The plasma energy and colour can be far off if the moments are false. Its magnetic order, with its orbitals, has less symmetry than the structure, and so adds to any difference between polarisations. Domains, or warmth, would average that part out.", "The lowest plasmon is taken as the first energy at which ε₁ rises through zero with an ε₂ under 2, or under 5 if that zero is sharp. The strongest peak of energy loss can lie far higher. Over 8 eV ε₁ often grazes zero, so the plasmon can be many eV wide, and another zero could have counted. Its energy hasn't been tested against measurement.", "The remaining notes are on the crystal's structure and ground state.", "r²SCAN puts the magnetic metals Cr, Fe and Co too low in energy beside many of their compounds, so one that has been made can seem unstable, most of all where that element is among its competing phases.", "r²SCAN can give a metal moments that are too large, or that the real one lacks, and can choose the wrong order."], "values": {"unscreened_plasma_energy_of_free_electrons_eV": 3.16, "lowest_plasmon_eV": 10.63, "interband_onset_eV": null, "reflectance_percent": {"450 nm": 58, "550 nm": 58, "633 nm": 57, "650 nm": 57}, "permittivity_at_633_nm": {"ε1": 5.9, "ε2": 29}, "dip_in_reflectance": {"wavelength_nm": 580, "reflectance_percent": 56}, "interband_ε2": {"0.5 eV": 63, "0.75 eV": 65, "1 eV": 55, "1.25 eV": 40, "1.5 eV": 33, "2 eV": 29, "3 eV": 23, "5 eV": 15}, "colour_CIELAB": {"L*": 81, "a*": -2, "b*": 0, "C*": 2}, "sunlight_absorbed_by_an_opaque_piece_percent": 39, "daylight_through_a_10_nm_film_percent": 13, "width_of_hyperbolic_range_eV": null, "absorption_of_a_small_sphere_in_water_um2_per_um3": {"400 to 700 nm": 9.3, "700 to 1350 nm": 3.6}, "mean_interband_ε2_from_800_to_2500_nm": 51}, "structure": {"cell": {"a": 6.046}, "sites": [["Ti", "4a", 0, 0, 0], ["Ta", "4b", 0.5, 0.5, 0.5], ["Cr", "4c", 0.25, 0.25, 0.25], ["Co", "4d", 0.75, 0.75, 0.75]], "relaxed_in": "r²SCAN", "starting_structure": "a calculated one from the Alexandria database"}, "ground_state": {"method": "r²SCAN", "program": "dft", "energy_above_hull_meV_per_atom": 115, "magnetic_order": "antiferromagnetic"}, "notes_on_the_results": {"notes": ["The free electrons' plasma energy is 3.16 eV (3.3 along c, 3.1 along b and 3.1 along a). The mean ε₁ first rises through zero at 0.37 eV, but with an ε₂ of 82 that is too damped to count as a plasmon. The lowest zero that is sharp, or has little loss, is the plasmon at 10.63 eV.", "The mean ε₂ of the transitions between bands is already over 1 at 0.3 eV, the lowest energy that is looked at, so no onset is given. A clear window, in which it stays under 1 just above the plasmon, is looked for only where the plasmon lies under 5 eV.", "At 633 nm, depending on the polarisation, the reflectance runs from 56 to 59%, a contrast of 3 points.", "The absorption of a small sphere of it in water has no strong, clear peak between 0.5 and 5 eV, but rises to 34 μm² per μm³ by 5 eV. The sphere's plasmon needs ε₁ near −3.5 and a small ε₂.", "From 2.39 eV to 2.45 eV, ε₁ is negative for one polarisation and positive for another, and that is the widest of several such stretches. But to count as hyperbolic it has to be larger in size than ε₂ in both, and no such range is 0.05 eV wide. Within that stretch it comes nearest at 2.41 eV, where ε is −1.0 + 33i along c and 1.2 + 32i along b.", "The order of its spins splits polarisations that the structure makes alike, so its contrast between polarisations and any hyperbolic range may owe something to that order, and aren't given as values."]}, "run_times": {"this_property": ["r²SCAN single point with independent-particle optics (8 atoms, 768 k-points, 384-point k-mesh for the optics, 133 bands, k·p interpolation between the k-points, spin-polarised): 5.4 min on 4 vCPUs (Intel Xeon)."]}}